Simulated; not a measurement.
{"molecule": "BMe2(SiMe3)", "what": "The cross section and rate for the ionisation of dimethyl(trimethylsilyl)borane by electrons, with its polarisability, in the gas", "formula": "C5H15BSi", "ligands": {"Me": "methyl", "SiMe3": "trimethylsilyl"}, "about": "Each species is calculated as one molecule in vacuum, in its lowest form found. Molecules are chosen to fill series, and some have never been made.", "series": ["The ions of MMe2(SiMe3), in the gas", "The ions of B(SiMe3)X2, in the gas", "The ions of BMe2X, in the gas"], "method": {"structure": "The lowest form found of the neutral, a singlet, from starts that the learned potential OrbMol-v2 proposed. It was relaxed in ωB97X-D3(BJ), in PySCF.", "cross_section": "The binary-encounter-Bethe (BEB) model of Kim and Rudd (Phys. Rev. A 50, 3954), a formula with no fitted constant, on the binding and kinetic energies of Hartree–Fock orbitals from PySCF 2.15.1. Those are in def2-TZVP. The level with the largest share (98%) of the orbital that ωB97X-D3(BJ)'s ion lacks is moved to ωB97M-V's vertical ionisation energy, as is any that lies above that, and the others keep Hartree–Fock's energies, which are often too deep. The rates depend strongly on those levels, so they're rougher than the peak. It's the total over all the ions that a collision gives, but leaves out excitation followed by autoionisation. Orbitals of like energies are listed together. Atoms beyond Ne have that basis uncontracted, and SBKJC core potentials, after Huo and Kim (Chem. Phys. Lett. 319, 576). Ionisation from those cores is left out.", "on_G₀W₀'s_levels": "The same sum, on ωB97X-D3(BJ)'s orbitals in that basis, with their binding energies from PySCF's G₀W₀ (density-fitted, by analytic continuation), and with no level moved. Each estimates a band of the photoelectron spectrum, without spin–orbit coupling, though beyond about 20 eV a real band often breaks up into satellites. Levels that DFT puts deeper than 40 eV only keep DFT's energies, and are marked so. A level's make-up is Löwdin's, in the free atoms' orbitals.", "dipole_and_polarisability": "ωB97M-V without its VV10 term, in PySCF, with all electrons in x2c-TZVPPall and diffuse functions. The polarisability is the electronic part alone, from the dipole in small static fields."}, "checks_against_measurements": ["On 13 measured peak cross sections of main-group molecules (etchants, CO2 and halides of Si, Ga, Ge and Sn), BEB on Hartree–Fock's levels is off by a mean of 1.54 Å² (20.6%), and it misses the limits that were set beforehand (20% in values, 50% in their differences, and 85% of those with the right sign). Its mean signed error is -9.8%, and its largest is 3.71 Å². Its differences between related molecules are 38% off, and 10 of the 11 that are clearly not zero have the right sign. On those 13, BEB on G₀W₀'s levels is off by 22.7%, and misses the limits too. On 7 more (alcohols, oxides of nitrogen and C2H2), which are too few to judge, the two are off by 12.5% and 20.6%, or 16.1% and 19.5% with a rough value for SiMe4.", "The rates, and the cross sections away from the peak, aren't checked.", "On 240 measured photoelectron bands up to 20 eV, of 50 small closed-shell molecules with no metal (matched in order), G₀W₀ is off by a mean of 0.24 eV (1.6%) and at most 1.0 eV, which passes the limit of 3% that was set beforehand. On 58 measured first bands of closed shells, many with heavy atoms, G₀W₀ is off by a mean of 0.15 eV (1.3%) and at most 0.5 eV, which passes the limit of 3% that was set beforehand. Radicals' aren't checked.", "On 16 measured polarisabilities (of hydrides, halides, three metallocenes and OsO4), ωB97M-V is off by a mean of 0.31 Å³ (3.6%), which passes the limit of 6% that was set beforehand, as do its trends. It had no case like this one, so this counts as unchecked."], "vertical_ionisation_energy_eV": {"ωB97M-V": 8.87, "PBE0-D3(BJ)": 8.63, "r²SCAN-D4": 8.47, "B2GP-PLYP-D3(BJ)": 8.82, "CCSD(T)": 8.97}, "Hartree–Fock_orbitals_[binding_eV,kinetic_eV,electrons]": [[9.8, 26.5, 2, "moved to the ionisation energy"], [11.4, 28.8, 4], [12.3, 31.1, 2], [14.2, 26.5, 6], [14.6, 25.6, 4], [14.9, 24.8, 4], [15.1, 23.6, 4], [15.6, 22.3, 2], [15.9, 26.8, 2], [17.9, 21.5, 2], [24.9, 33.2, 6], [26.1, 30.3, 4], [206.2, 296.7, 2], [304.6, 435.9, 10]], "BEB_cross_section_Å²": {"10 eV": 0.224, "12 eV": 0.732, "15 eV": 2.28, "20 eV": 7.12, "30 eV": 13.8, "50 eV": 19.1, "70 eV": 20.1, "100 eV": 19.3, "200 eV": 15.0, "500 eV": 8.62, "1000 eV": 5.18}, "its_peak": {"eV": 70, "Å²": 20.1}, "BEB_rate_coefficient_for_Maxwellian_electrons_m³_per_s": {"kT = 2 eV": {"value": 4.6e-16, "with_the_methods'_highest_and_lowest_ionisation_energies": [4.4e-16, 5.5e-16]}, "kT = 3 eV": {"value": 3.7e-15, "with_the_methods'_highest_and_lowest_ionisation_energies": [3.6e-15, 4.1e-15]}, "kT = 5 eV": {"value": 2.5e-14, "with_the_methods'_highest_and_lowest_ionisation_energies": [2.5e-14, 2.6e-14]}, "kT = 10 eV": {"value": 1.4e-13, "with_the_methods'_highest_and_lowest_ionisation_energies": [1.4e-13, 1.4e-13]}}, "on_G₀W₀'s_levels": {"G₀W₀_levels_[binding_eV,kinetic_eV,electrons,make-up]": [[9.2, 27.1, 2, "29% B 2p, 24% C 2p"], [10.7, 29.5, 4, "68% C 2p"], [11.5, 31.5, 2, "61% C 2p"], [13.5, 27.0, 8, "58% C 2p, 38% H 1s"], [13.9, 26.0, 4, "60% C 2p, 34% H 1s"], [14.2, 24.1, 6, "58% C 2p, 33% H 1s"], [14.7, 22.4, 2, "58% C 2p, 28% H 1s"], [14.8, 27.7, 2, "60% C 2p, 20% H 1s"], [16.2, 21.6, 2, "40% C 2p"], [21.9, 34.1, 6, "50% C 2s, 37% H 1s"], [22.8, 30.6, 4, "48% C 2s, 32% H 1s"], [186.0, 296.2, 2, "99% B 1s", "DFT's"], [278.7, 435.5, 10, "99% C 1s", "DFT's"]], "BEB_cross_section_Å²": {"10 eV": 0.144, "12 eV": 0.872, "15 eV": 3.09, "20 eV": 8.58, "30 eV": 16.0, "50 eV": 21.5, "70 eV": 22.3, "100 eV": 21.2, "200 eV": 16.3, "500 eV": 9.33, "1000 eV": 5.6}, "its_peak": {"eV": 68, "Å²": 22.3}, "BEB_rate_coefficient_for_Maxwellian_electrons_m³_per_s": {"kT = 2 eV": 5.3e-16, "kT = 3 eV": 4.5e-15, "kT = 5 eV": 3e-14, "kT = 10 eV": 1.6e-13}, "agreement": "Its first level, at 9.19 eV, is 4% above ωB97M-V's vertical ionisation energy. Its peak is 11% above that on Hartree–Fock's levels, and its rate at kT = 3 eV is 20% above theirs."}, "in_ωB97M-V": {"dipole_moment_D": 0.36, "mean_polarisability_Å³": 15.8}, "atoms_in_ωB97X-D3(BJ)_Å": "B 0.000 0.000 0.000; C -1.045 1.064 -0.496; H -1.259 1.872 0.221; H -1.994 0.495 -0.593; H -0.838 1.493 -1.490; C 0.930 -0.719 -1.044; H 1.294 -1.716 -0.748; H 1.830 -0.072 -1.102; H 0.522 -0.764 -2.068; C 1.978 -0.532 2.460; Si 0.163 -0.505 1.957; C -0.539 -2.240 2.183; C -0.767 0.674 3.090; H 2.092 -0.862 3.505; H 2.555 -1.223 1.824; H 2.436 0.466 2.372; H -0.014 -2.968 1.544; H -0.433 -2.571 3.229; H -1.610 -2.279 1.926; H -0.375 1.701 3.006; H -1.839 0.706 2.836; H -0.680 0.367 4.145", "run_times": ["ωB97X-D3(BJ) relaxations of a neutral species, with its vibrations, and its single points in four functionals and with spin–orbit coupling, and its ions at that structure, its Hartree–Fock orbitals and its dipole in small fields, in PySCF (22 atoms): 703 s on 8 vCPUs (AMD EPYC).", "ωB97X-D3(BJ) single points of a neutral and its cation, with the neutral's Hartree–Fock orbitals and G0W0 levels, in PySCF (22 atoms): 99 s on 8 vCPUs (Intel Xeon)."]}